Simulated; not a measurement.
{"formula": "NdBi(PO4)2", "space_group": "I-4m2", "property": "refractive index and optical absorption", "method": {"name": "r²SCAN by independent particles, moved to HSE06's gap, without excitons, local fields, phonons or spin–orbit coupling", "program": "Our DFT code (and our DFT code for the ground state's spin–orbit coupling)", "known_error": "We have no test with 4f electrons held in the core, and in our tests on 54 other crystals with direct gaps over 1.2 eV, it missed the refractive index measured below the gap by 3% on average."}, "notes": ["If p, d or f levels of Bi form a band edge, spin–orbit coupling mixes them, which can shrink the spread between polarisations. The 4f electrons of Nd are held in the core, so every transition from or to them is missing, and the real crystal can absorb light below these onsets.", "The onsets share the error of HSE06's gap. In our tests on 56 compounds of Tl, Pb or Bi, HSE06 without spin–orbit coupling missed the measured gap by 0.5 eV on average, and was usually too wide.", "Coordinates of k are in the reciprocal axes of the conventional cell.", "The remaining notes are on the crystal's structure and ground state.", "Nd is calculated as trivalent, with its 4f electrons held in the core, so their moment and levels are left out. Its PAW file is pslibrary's, regenerated with an added f projector that was set by agreement with VASP.", "The gap in r²SCAN is usually too narrow, but the 4f levels that are left out, above all Pr's and Tb's, can really lie inside a wide gap, and make the real one narrower still.", "With spin–orbit coupling a gap in r²SCAN is usually too narrow, so it needn't be nearer the real one than the gap without."], "structure": {"cell": {"a": 7.117, "c": 6.208}, "sites": [["Nd", "2a", 0, 0, 0], ["Bi", "2c", 0, 0.5, 0.25], ["P", "2b", 0, 0, 0.5], ["P", "2d", 0, 0.5, 0.75], ["O", "8i", 0.1703, 0, 0.6544], ["O", "8i", 0.329, 0, 0.0968]], "relaxed_in": "r²SCAN", "starting_structure": "a calculated one, made by putting other elements into a structure from the Materials Project or the Crystallography Open Database and relaxing it with the learned potential PET-OMat"}, "values": {"refractive_index_at_long_wavelengths": 1.85, "electronic_permittivity": 3.44, "refractive_index_at_589_nm": 1.88, "refractive_index_at_589_nm_by_polarisation": {"across c": 1.85, "along c": 1.95}, "birefringence_at_long_wavelengths": 0.092, "birefringence_at_589_nm": 0.095, "abbe_number": 44, "onset_of_direct_absorption_at_1_per_μm_eV": 6.17, "onset_above_band_gap_eV": 0.0, "onset_of_direct_absorption_at_10_per_μm_eV": 6.23, "direct_absorption_at_589_nm_per_μm": 0, "efficiency_of_an_ideal_solar_cell_0.5_μm_thick_by_direct_absorption_percent": 0.0}, "ground_state": {"method": "r²SCAN", "program": "Our DFT code, and our DFT code for spin–orbit coupling", "energy_above_hull_meV_per_atom": 24, "magnetic_order_without_4f_moments": "none"}, "notes_on_the_results": {"notes": ["Every transition is moved up by 0.82 eV, which makes the least direct gap 6.17 eV, as in HSE06. That is also its band gap.", "The transition across r²SCAN's least direct gap, at the zone-boundary point k = (0.5, 0.5, 0), is allowed: its Kane energy 2|p|²/m is 2.76 eV, as a mean over polarisations (4.1 across c and 0.00 along c).", "Some polarisation reaches 1 per μm at 6.17 eV, and at 6.45 eV all of them do, a spread of 0.28 eV. By axis, it is first reached at 6.17 eV across c and 6.45 eV along c.", "Up to 13 eV, the mean ε₂, smoothed by 0.1 eV, has 5 peaks, of which the lowest in energy and the most prominent are 3.2 at 6.7 eV, 5.3 at 8.0 eV, 4.9 at 8.8 eV and 4.7 at 9.5 eV.", "The mean indices, the absorption, its onsets and the efficiency are from n and k averaged over the three principal polarisations, whose permittivities are the eigenvalues of the complex tensor. The electronic permittivity is the mean of those eigenvalues in the static limit, and so needn't be the mean index squared.", "Spin–orbit coupling, which is left out, narrows the least direct gap by an estimated 1.26 eV, and may move the onsets by as much. That estimate is from r²SCAN's gaps with and without the coupling, in our DFT code.", "The remaining notes are on the crystal's structure and ground state.", "The earlier builds can't add it with PAW files that hold 4f electrons in the core. The two runs' gaps are 4.05 eV with the coupling and 5.34 eV without it, and the gap that is given adds that change to the ground state's own."]}, "run_times": {"this_property": ["Our DFT code, HSE06 single point with band energies (12 atoms, 32 k-points, bands at 2 k-points): 13 s on 16 vCPUs (AMD EPYC).", "Our DFT code, r²SCAN single point with independent-particle optics (12 atoms, 5×5×5 k-mesh, 82 bands, k·p interpolation between the k-points): 49 s on 4 vCPUs (Intel Xeon).", "Our DFT code, r²SCAN single point with independent-particle optics (12 atoms, 5×5×5 k-mesh, 1 k-point for the optics, 28 empty bands): 18 s on 4 vCPUs (Intel Xeon).", "Together these used 7.9 vCPU-minutes."]}}